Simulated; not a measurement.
{"formula": "Rb2KCrI6", "space_group": "R-3", "property": "magnetic ground state among collinear orders", "method": {"name": "r²SCAN+U+rVV10 (U = 1 eV on Cr)", "program": "dft", "known_error": "On oxides and halides with a U in our tests, it told rightly whether a magnet has a net moment or is an antiferromagnet in 158 of 184, missed measured ordered moments by 0.3 μB on average, and gave an order to 10 of 11 that really have none. Its competing phases and elements may have used any of our builds. Put on one zero, their energies agreed within 0.13 meV per atom in nine of ten, but about one magnetic run in fifty ended in another state."}, "notes": ["The moments are spins alone, and a site's is that within a sphere whose radius is about 0.4 of its atom's shortest bond.", "The values with spin–orbit coupling rest on a further run, with no atom moved and the spins started along c. All the others leave it out.", "In our tests on five chlorides and bromides, the gap in r²SCAN with a U was up to 1.5 eV too narrow.", "With spin–orbit coupling a gap in r²SCAN+U+rVV10 is usually too narrow, so it needn't be nearer the real one than the gap without."], "caution": "Some of these results are doubtful; see the notes after them.", "structure": {"cell": {"a": 8.696, "c": 19.084}, "sites": [["Rb", "6c", 0, 0, 0.2526], ["K", "3a", 0, 0, 0], ["Cr", "3b", 0, 0, 0.5], ["I", "18f", 0.048, 0.4417, 0.2493]], "relaxed_in": "r²SCAN+U+rVV10 (U = 1 eV on Cr)", "starting_structure": "a calculated one from the Alexandria database"}, "values": {"magnetic_order": "ferromagnetic", "kind_of_order_is_decided_in_this_method": true, "net_moment_μB_per_formula_unit": 3.0, "magnetisation_T": 0.084, "site_moments_μB": {"Cr": 3.19, "I": -0.05}, "with_spin_orbit": {"sizes_of_spin_moments_μB": {"Cr": 3.2}, "net_spin_moment_μB_per_formula_unit": 3.03}, "without_it_on_the_same_k_points": {"sizes_of_spin_moments_μB": {"Cr": 3.19}, "net_spin_moment_μB_per_formula_unit": 3.0}, "list_of_orders": [{"order": "parallel spins", "energy_meV_per_magnetic_atom": 0}, {"order": "spins opposed in 1/3 of the Cr–Cr pairs at 8.10 Å", "energy_meV_per_magnetic_atom": 0.5}, {"order": "spins opposed in 2/3 of the Cr–Cr pairs at 8.10 Å", "energy_meV_per_magnetic_atom": 1.0}, {"order": "spins opposed in 5/6 of the Cr–Cr pairs at 8.10 Å", "energy_meV_per_magnetic_atom": 1.3}, {"order": "spins opposed in all of the Cr–Cr pairs at 8.10 Å", "energy_meV_per_magnetic_atom": 1.4}]}, "ground_state": {"method": "r²SCAN+U+rVV10", "program": "dft", "energy_above_hull_meV_per_atom": 39}, "notes_on_the_results": {"notes": ["By their coarse meshes of k-points, the list's energies can be several meV off.", "The spins lie 8.1 Å or more apart and hardly couple, so they would be paramagnetic at all but the lowest temperatures.", "This is the lowest state found from five collinear starts. The list's distances and energies, per Cr, are from rougher runs with fewer k-points, on the structure relaxed from parallel spins. With the full k-points, and relaxed only where that promised a gain, the best other state lies 0.5 meV per Cr higher."]}}